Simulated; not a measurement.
{"formula": "Cs2TiSe4", "space_group": "C2/m", "property": "refractive index and optical absorption", "method": {"name": "r²SCAN+rVV10 by independent particles, moved to HSE06's gap, without excitons, local fields, phonons or spin–orbit coupling", "program": "dft", "known_error": "In our tests on 54 crystals with direct gaps over 1.2 eV, it missed the refractive index measured below the gap by 3% on average, while Abbe numbers were about a quarter too high, and absorption near the edge was often only half the measured."}, "notes": ["The onsets share the error of HSE06's gap. In our tests on 150 semiconductors to which it gave 1 to 4 eV, HSE06 missed the measured gap by 0.3 eV on average, and was up to about 1 eV too narrow in ionic ones.", "Coordinates of k are in the reciprocal axes of the conventional cell.", "The remaining notes are on the crystal's structure and ground state.", "The gap in r²SCAN+rVV10 is typically 20 to 30% too narrow, by our tests."], "structure": {"cell": {"a": 15.093, "b": 7.721, "c": 10.198, "beta": 121.68}, "sites": [["Cs", "4i", 0.0889, 0, 0.347], ["Cs", "4i", 0.341, 0, 0.2196], ["Ti", "4i", 0.3536, 0, 0.8111], ["Se", "4i", 0.1852, 0, 0.7594], ["Se", "4i", 0.3738, 0, 0.5995], ["Se", "8j", 0.0861, 0.2415, 0.0231]], "relaxed_in": "r²SCAN+rVV10", "starting_structure": "a calculated one from the Open Quantum Materials Database"}, "values": {"refractive_index_at_long_wavelengths": 2.22, "electronic_permittivity": 4.94, "refractive_index_at_589_nm": 2.44, "refractive_index_at_589_nm_by_polarisation": {"along b": 2.22, "at 19° from c": 2.33, "at 12° from a": 2.75}, "birefringence_at_long_wavelengths": 0.371, "birefringence_at_589_nm": 0.533, "abbe_number": null, "onset_of_direct_absorption_at_1_per_μm_eV": 2.66, "onset_above_band_gap_eV": 0.16, "onset_of_direct_absorption_at_10_per_μm_eV": 2.98, "direct_absorption_at_589_nm_per_μm": 0, "efficiency_of_an_ideal_solar_cell_0.5_μm_thick_by_direct_absorption_percent": 9.5}, "ground_state": {"method": "r²SCAN+rVV10", "program": "dft", "energy_above_hull_meV_per_atom": 39, "magnetic_order": "none"}, "notes_on_the_results": {"notes": ["Every transition is moved up by 0.66 eV, which makes the least direct gap 2.53 eV, as in HSE06. The band gap in HSE06 is 2.50 eV, and without phonons nothing is absorbed between the two.", "The transition across r²SCAN+rVV10's least direct gap, at the zone-boundary point k = (0, 0, 0.5), is forbidden or nearly so: its Kane energy 2|p|²/m is under 0.01 eV. The first transition at that point whose mean Kane energy is 1 eV or more lies 1.16 eV higher.", "Some polarisation reaches 1 per μm at 2.62 eV, and at 2.87 eV all of them do, a spread of 0.25 eV. The first polarisation lies at 49° from a and the last at 22° from c, 51° apart.", "Up to 10 eV, the mean ε₂, smoothed by 0.1 eV, has peaks of 6.0 at 3.7 eV, 4.6 at 4.7 eV, 4.5 at 6.5 eV and 4.3 at 7.3 eV.", "The mean index rises by 0.2791 from 656 to 486 nm, for an Abbe number of 5.2, which doesn't count, since the crystal absorbs at or near those wavelengths.", "Sunlight (AM1.5G) offers 6.2 mA/cm² above the band gap of 2.50 eV, of which a film 500 nm thick on a mirror, with no reflection at its front, absorbs 4.7. With only the radiative loss of a perfect absorber with that gap, a film's efficiency would be 9.5%."]}, "run_times": {"this_property": ["HSE06 single point with band energies (14 atoms, 3×3×3 k-mesh, bands at 6 k-points): 55 s on 32 vCPUs (Intel Xeon).", "r²SCAN+rVV10 single point with independent-particle optics (14 atoms, 36 k-points, 190 bands, k·p interpolation between the k-points): 2.8 min on 4 vCPUs (Intel Xeon).", "r²SCAN+rVV10 single point with independent-particle optics (14 atoms, 36 k-points, 1 k-point for the optics, 39 empty bands): 2.1 min on 4 vCPUs (Intel Xeon).", "Together these used 49 vCPU-minutes."]}}